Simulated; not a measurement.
{"step": "HCHO* → CH2* + O*", "face": "Al₃Ta(110)", "about": "Part of a network of reactions for the thermal atomic layer deposition of Al3Ta on itself. The slab was cut from the crystal at rev-vdW-DF2's lattice (a = 3.846, c = 8.550 Å), and is 8.1 Å thick, with its lowest 57% of atoms held and Al outermost. In rev-vdW-DF2 it had the lowest surface energy of 23 endings of 9 low-index faces that aren't polar, each in its smallest cell, at chemical potentials midway between those of the film's equilibria with its two neighbouring solids. In rev-vdW-DF2's tests of this slab with Cl, CO and an adatom, a finer k-mesh than the energies' moved an energy of adsorption by up to 0.01 eV (0.7%), a wider cell (where the site was the same) by 0.01 eV (0.6%), and more held layers by 0.04 eV (2.3%), where the percentages are of those energies' mean size.", "method": "Plane-wave PAW DFT in our DFT code. rev-vdW-DF2 made the structures and vibrations, from starts that learned potentials proposed, and r²SCAN+rVV10, optB88-vdW and RPBE are single points on those structures. optB88-vdW is close kin to rev-vdW-DF2, so their agreement shows little, and RPBE has no dispersion, so it binds large fragments too weakly. A star marks what is adsorbed. Each fragment is alone in its cell on a clean face, where a film that grows is crowded and rough. Energies are electronic, with no zero-point energy unless they say so. The slab is Al66Ta18, with its lowest 48 atoms held, in a cell of 1.40 nm² by 25 Å, with a dipole correction. Its k-mesh is 2×2 shifted for structures and 3×3 for energies, which are extrapolated from a Gaussian smearing of 0.2 eV. Each energy had a search for lower electronic states. rev-vdW-DF2's also tested for a magnet, and the other methods have spin only where it found one. Wavenumbers are with the slab held still, so by the reduced mass the stretch of a bond to one of its atoms is too low, by up to about half where that atom is much the lighter. Reactants and products are each at their lowest found, and apart, from runs that aren't among those timed here. Free molecules and solids were relaxed in rev-vdW-DF2 too, in cells and meshes of their own, and each method has one cutoff for them and the slab. Atoms count as bonded within 1.22 times the sum of their covalent radii plus 0.1 Å, and hollows of different stacking aren't told apart.", "search": "The learned potential PET-MAD began 18 scans and 40 guesses with the bonds half made, and refined the lowest, which it also tried at 24 other places. Another learned potential climbed from 32 copies of the lowest tops. DFT tried 1 of the lowest paths, and a lower one may exist. Moves between sites and conformers are taken to be faster than the step. One calculator jumped between all these structures, which is the likely cause of any warning on its trajectory's energy.", "known_errors": ["Against 15 barriers of small molecules on Ru, Rh, Ir and NiAl, derived from measurements (three are those of functionals that match molecular beams, one of them RPBE), the mean absolute error was 0.41 eV (46% of the mean size) in rev-vdW-DF2, 0.50 (55%) in r²SCAN+rVV10, 0.35 (39%) in optB88-vdW and 0.16 (18%) in RPBE. On average rev-vdW-DF2 put the 7 from the gas 0.56 eV (77%) too low, the 5 splittings on the surface 0.29 eV (31%) too low and the 3 recombinations 0.28 eV (22%) too high. In rev-vdW-DF2, 29 differences between them of over 0.2 eV (0.87 on average) were 58% off, and 86% had the right sign. So rev-vdW-DF2 missed our pass mark (0.2 eV and 25%, with differences under 50% off and 85% right in sign). RPBE met it. Trends between faces are barely tested. No measured case had a halogen, a precursor or a large ligand, or was on Mo or a silicide.", "A random 162 steps were searched again on PET-MAD alone, about three times as hard and from another seed. In rev-vdW-DF2 its top was over 0.1 eV lower (about 14% of a typical barrier) in 24, and that much higher in 11. Only 10 of the lower ones were converged saddles that lead to the products, and those were at most 0.5 eV lower.", "As a test of the program alone, VASP made r²SCAN+rVV10 single points on the same structures for 1099 steps of smaller fragments without spin. Its barriers differed from our DFT code's by a mean 0.004 eV (0.6% of their mean size), and by at most 0.03."], "outcome": "The top is a saddle that was converged on DFT's forces, with a negative curvature along its mode. DFT relaxations from its two sides gave the structures before and after it. Those could stop at 0.05 eV/Å, so either may be a shelf and no true minimum.", "top_above_the_reactants_eV": {"rev-vdW-DF2": 0.25, "r²SCAN+rVV10": 0.29, "optB88-vdW": 0.22, "RPBE": 0.25, "range": "0.07 eV, 28% of their mean size (0.07 eV without RPBE)"}, "top_above_the_free_molecule_eV": {"rev-vdW-DF2": -1.37, "r²SCAN+rVV10": -1.45, "optB88-vdW": -1.44, "RPBE": -0.61, "range": "0.84 eV, 69% of their mean size (0.08 eV without RPBE)", "signs": "agree"}, "reaction_energy_eV": {"rev-vdW-DF2": -1.42, "r²SCAN+rVV10": -1.48, "optB88-vdW": -1.56, "RPBE": -1.46, "range": "0.14 eV, 9% of their mean size (0.14 eV without RPBE)", "signs": "agree"}, "rates": {"about": "By transition-state theory, at kT/h over the highest in free energy of the top and the two sides, with no tunnelling, diffusion or count of equivalent paths. Where two fragments meet, a constant is per site, and is to be multiplied by both coverages. The adsorbate's atoms vibrate harmonically on a rigid slab, with imaginary modes and those under 50 cm⁻¹ raised to that, which understates the entropy of what is loosely bound.", "°C": [200, 300, 400], "forward": {"rev-vdW-DF2_zero_point_change_to_the_top_eV": -0.06, "rev-vdW-DF2_prefactor_over_the_top_at_300_°C_per_s": "1.2e+13", "log10_rate_constant_per_s": {"rev-vdW-DF2": [10.9, 11.4, 11.7], "r²SCAN+rVV10": [10.5, 11.0, 11.4], "optB88-vdW": [11.3, 11.6, 11.9], "RPBE": [10.9, 11.3, 11.6], "range": [0.8, 0.6, 0.5], "range_without_RPBE": [0.8, 0.6, 0.5]}}, "backward": {"rev-vdW-DF2_zero_point_change_to_the_top_eV": 0.0, "rev-vdW-DF2_prefactor_over_the_top_at_300_°C_per_s": "8.2e+12", "log10_rate_constant_per_s": {"rev-vdW-DF2": [-5.0, -1.8, 0.4], "r²SCAN+rVV10": [-6.0, -2.7, -0.3], "optB88-vdW": [-6.1, -2.7, -0.4], "RPBE": [-5.4, -2.2, 0.1], "range": [1.1, 0.9, 0.8], "range_without_RPBE": [1.1, 0.9, 0.8]}}, "from_the_gas": {"about": "Of an ideal gas that is trapped at every collision, and then either leaves or takes this step, on 15 sites a nm².", "collisions_per_site_and_s_at_10_Pa": [15000.0, 13000.0, 12000.0], "log10_chance_per_collision": {"rev-vdW-DF2": [0.0, 0.0, 0.0], "r²SCAN+rVV10": [0.0, 0.0, 0.0], "optB88-vdW": [0.0, 0.0, 0.0], "RPBE": [0.0, -0.1, -0.2], "range": [0.0, 0.1, 0.2], "range_without_RPBE": [0.0, 0.0, 0.0]}}}, "in_rev-vdW-DF2": {"apart": {"HCHO*": "C to 2 Al and 1 Ta; O to 2 Al", "CH2*": "C to 2 Al", "O*": "O to 2 Al and 1 Ta"}, "along_the_path": {"before": {"eV_against_the_top_on_the_structures_mesh": -0.25, "parting_C1–O4_Å": 1.53, "bonded": "C to 2 Al and 1 Ta; O to 2 Al"}, "top": {"eV_against_the_top_on_the_structures_mesh": 0.0, "parting_C1–O4_Å": 1.98, "bonded": "C to 1 Ta; O to 2 Al"}, "after": {"eV_against_the_top_on_the_structures_mesh": -1.71, "parting_C1–O4_Å": 3.56, "bonded": "C to 2 Al; O to 2 Al and 1 Ta"}}, "at_the_top": {"bonds_to_the_slab_Å": {"C1–Ta(s)": [2.22], "O4–Al(s)": [1.81, 1.81]}, "own_bonds_Å": {"C1–H2": 1.1, "C1–H3": 1.1}, "bader_charge_e": -1.87, "bader_charges_e": {"C1": -0.41, "H2": 0.01, "H3": 0.01, "O4": -1.48}, "work_function_eV": {"clean": 4.01, "with_it": 4.08}, "d_band_centre_of_the_bonded_atoms_when_clean_eV": 0.47, "largest_move_of_a_slab_atom_Å": 0.18, "wavenumbers_cm-1": "358i 155 176 459 492 515 648 847 1037 1370 2927 2975", "structure_Å": "C1 0.00 0.00 1.01; H2 -0.88 0.13 1.66; H3 0.88 0.12 1.66; O4 0.00 -1.97 1.23; Ta(s) 0.00 0.28 -1.20; Al(s) 1.41 -2.02 0.11; Al(s) -1.42 -2.02 0.11"}}, "notes": ["No barrier was sought between the gas and its adsorbed state."], "run_times": ["a search for a fragment's poses with the learned potential PET-MAD (88 atoms): 121 s on 16 vCPUs (AMD EPYC).", "a search for a step's saddles with the learned potential PET-MAD (88 atoms): 860 s on 16 vCPUs (AMD EPYC).", "rev-vdW-DF2 search for a saddle and its ends in our DFT code, with the learned potential PET-MAD choosing the steps (88 atoms): 1,341 s on 16 vCPUs (Intel Xeon).", "rev-vdW-DF2 relaxation of a slab in our DFT code (84 atoms): 35 s on 16 vCPUs (AMD EPYC).", "rev-vdW-DF2 single point on a slab in our DFT code, with a search for lower electronic states, 3 runs (84 to 88 atoms): 18 to 823 s each on 16 vCPUs (AMD EPYC, Intel Xeon).", "r²SCAN+rVV10 single point on a slab in our DFT code, with a search for lower electronic states, 2 runs (84 to 88 atoms): 126 to 283 s each on 16 vCPUs (AMD EPYC, Intel Xeon).", "optB88-vdW single point on a slab in our DFT code, with a search for lower electronic states, 2 runs (84 to 88 atoms): 29 to 73 s each on 16 vCPUs (AMD EPYC).", "RPBE single point on a slab in our DFT code, with a search for lower electronic states, 2 runs (84 to 88 atoms): 28 to 83 s each on 16 vCPUs (AMD EPYC, Intel Xeon).", "searches for saddles and their ends with a learned potential, and not DFT (88 atoms): 24 s on one shared H100.", "rev-vdW-DF2 force constants of an adsorbate by finite differences in our DFT code (88 atoms): 866 s on 16 vCPUs (Intel Xeon)."]}